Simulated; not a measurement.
{"formula": "Ba3CaPdO6", "space_group": "R-3c", "property": "dielectric response", "method": {"name": "r²SCAN perturbation theory, at 0 K", "program": "dft", "known_error": "In our tests against measurements, in r²SCAN, electronic permittivities under 5, in transition metals' compounds, were typically 10% off (4 crystals), and static ones under 20 were 4% off (85, mostly measured at room temperature)."}, "notes": ["The indices and the reflectance, at normal incidence, hold well below the gap and above the vibrations, and the polarisability is by Clausius and Mossotti's relation. A single permittivity is a mean over directions, and the single index and the reflectance follow from the mean electronic permittivity. The principal indices are listed lowest first, and the birefringence is their spread.", "Tensors have x along a and y in the plane of a and b, and a Born tensor is that of the atom at its site's listed position, with a row for each direction of the field.", "The listed frequencies are harmonic, at Γ and transverse, with each degenerate set given once. Stability away from Γ wasn't calculated.", "The remaining notes are on the crystal's structure and ground state.", "In our tests on compounds of Rh, Ir, Pd, Pt or Au with oxygen or a halogen, the gap in r²SCAN was typically 30 to 50% narrower than HSE06's, which may itself be too wide."], "values": {"static_permittivity": 14.4, "electronic_permittivity": 4.79, "ionic_permittivity": 9.59, "refractive_index": 2.19, "principal_refractive_indices": [2.175, 2.175, 2.22], "birefringence": 0.045, "reflectance_below_the_gap": 0.139, "electronic_polarisability_Å3_per_formula_unit": 23.6, "static_permittivity_tensor": [[14.4, 0, 0], [0, 14.4, 0], [0, 0, 14.4]], "electronic_permittivity_tensor": [[4.73, 0, 0], [0, 4.73, 0], [0, 0, 4.93]], "born_charges_e": [{"site": "Ba", "mean": 2.85, "tensor": [[2.85, 0, 0], [0, 3.24, 0.6], [0, 0.53, 2.47]]}, {"site": "Ca", "mean": 2.23, "tensor": [[1.44, 0, 0], [0, 1.44, 0], [0, 0, 3.83]]}, {"site": "Pd", "mean": 2.34, "tensor": [[2.22, 0.05, 0], [-0.05, 2.22, 0], [0, 0, 2.57]]}, {"site": "O", "mean": -2.19, "tensor": [[-1.84, 0.45, -0.27], [0.29, -2.42, 0.6], [-0.32, 0.67, -2.3]]}], "infrared_active_frequencies_cm-1": [89, 92, 117, 126, 150, 159, 227, 262, 291, 323, 344, 354, 387, 397, 440, 451, 488], "permittivity_that_each_adds": [0.01, 0.01, 1.3, 0.31, 3.15, 1.48, 0.01, 0.02, 0.9, 0.1, 0.11, 0.0, 0.16, 0.52, 0.4, 0.67, 0.44], "other_optical_frequencies_cm-1": [88, 88, 90, 106, 128, 130, 130, 190, 191, 195, 202, 255, 260, 282, 297, 341, 367, 383, 428, 466, 470, 474, 490, 516, 531], "highest_polar_longitudinal_frequency_cm-1": 563}, "structure": {"cell": {"a": 10.237, "c": 11.727}, "sites": [["Ba", "18e", 0.3635, 0, 0.25], ["Ca", "6a", 0, 0, 0.25], ["Pd", "6b", 0, 0, 0], ["O", "36f", 0.0181, 0.1684, 0.3935]], "relaxed_in": "r²SCAN", "starting_structure": "a guess, made by putting other elements into another crystal's structure, and relaxing or resizing it with learned potentials"}, "ground_state": {"method": "r²SCAN", "program": "dft", "energy_above_hull_meV_per_atom": 0, "magnetic_order": "none"}, "notes_on_the_results": {"notes": ["Of the 9.59 that the ions add to the mean permittivity, 3.15 comes from the vibration at 150 cm⁻¹ (kinetic energy 51% Pd, 28% O and 20% Ba), 1.48 from that at 159 cm⁻¹ (38% Ba, 36% Pd and 24% O) and 1.30 from that at 117 cm⁻¹ (39% Ba, 32% Pd, 17% O and 13% Ca). The polar vibrations' mean frequency, weighted by what each adds and taken over inverse squares, is 168 cm⁻¹.", "The lowest optical vibration's kinetic energy is 99% Ba, and the highest one's 100% O.", "The structure's symmetry forbids piezoelectricity."]}, "run_times": {"this_property": ["r²SCAN DFPT Γ-point phonons, permittivity and Born charges with their ground state (22 atoms, 54 k-points, further k-points of its own for the field's response): 66 s on 16 vCPUs (AMD EPYC)."]}}